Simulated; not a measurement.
{"formula": "MgGa2O4", "space_group": "P4_122", "property": "point defect", "of": {"defect": "Ga vacancy", "site": ["Ga", "4b", 0.5, 0.2427, 0]}, "method": {"name": "r²SCAN supercell at one k-point, searched from several starting structures in PBEsol, corrected for its size, and set against HSE06's band edges", "program": "VASP 6.6.1, with our DFT code for the band edges and the permittivity, and pydefect 0.10.1 for the correction", "known_error": "This sort of defect wasn't checked systematically, but donors' levels deeper than 0.1 eV were 0.4 eV from measured ones on average, and anion vacancies' 0.6 eV, and localised holes were up to 0.8 eV too deep; formation energies were 0.5 eV off for Schottky and Frenkel pairs, nearly all in halides, and a like calculation of neutral oxygen vacancies was 0.8 eV off."}, "notes": ["At a charge of −1 or above, the vacancy's holes can bond the anions around it in many ways. So further starting structures brought those anions together, or moved one towards the empty site. The most promising new structures, if any, were also relaxed in r²SCAN, and count where it finds them clearly lower. A still lower one isn't ruled out.", "The remaining notes are on the crystal's structure and ground state.", "The gap in r²SCAN is typically 20 to 30% too narrow, by our tests."], "caution": "Some of these results are doubtful; see the notes after them.", "values": {"host_band_gap_eV": 4.76, "stable_charges": null, "transition_levels": [{"charges": "-1/-2", "above_valence_band_eV": null, "below_conduction_band_eV": null}, {"charges": "-2/-3", "above_valence_band_eV": 3.24, "below_conduction_band_eV": 1.52, "kind": "hole localised at the defect"}], "formation_energy_with_fermi_level_at_valence_band_top_eV": {"+3": 4.64, "-1": null, "-2": 9.57, "-3": 12.81}, "formation_energy_with_fermi_level_in_mid_gap_eV": 4.81, "growth_for_these_energies": {"favours_the_defect": "most", "chemical_potentials_from_elements_at_0_K_eV": {"Ga": -3.75}, "in_equilibrium_with": ["O₂ gas at 1000 K and 1 bar", "solid MgO from the Materials Project"]}, "opposite_growth": {"chemical_potentials_from_elements_at_0_K_eV": {"Ga": 0.0}, "in_equilibrium_with": ["elemental Ga"], "adds_to_formation_energy_eV": 3.75}, "unpaired_electrons": {"-2": 1, "-3": 0}, "capture_of_a_carrier": {"charge_before": -2, "captures": "electron", "zero_phonon_line_eV": 1.52, "relaxation_energy_eV": 1.02, "mean_phonon_energy_meV": 63, "huang_rhys_factor": 16.2, "classical_barrier_to_nonradiative_capture_eV": 0.06, "emission_peak_if_radiative_eV": null, "emission_width_at_300_K_eV": null}}, "structure": {"cell": {"a": 5.849, "c": 8.264}, "sites": [["Mg", "4a", 0, 0.2448, 0], ["Ga", "4b", 0.5, 0.2427, 0], ["Ga", "4c", 0.2533, 0.2533, 0.375], ["O", "8d", 0.0106, 0.2579, 0.751], ["O", "8d", 0.258, 0.4865, 0.9899]], "relaxed_in": "r²SCAN", "starting_structure": "a calculated one from the Open Quantum Materials Database"}, "ground_state": {"method": "r²SCAN", "program": "our DFT code", "energy_above_hull_meV_per_atom": 0, "magnetic_order": "none"}, "notes_on_the_results": {"notes": ["Charges from +3 to −3 were calculated, in a supercell of 112 atoms whose images lie 11.7 Å apart. There, at one mean-value k-point, away from Γ, VASP relaxed 54 defect structures with PBEsol, and then, with r²SCAN, the best at each charge that the defect held. A relaxation stops, often at its first step in the second functional, once it is predicted to gain under 4 meV more in the first or 8 meV in the second, and that gain is counted. One that runs out of steps may have up to 50 meV left. The size correction (after Kumagai and Oba) uses a static permittivity of 9.5 to 9.6 by axis. Of two sites it is on the one that is lowest at a charge of −3, by 0.30 eV in PBEsol. Its other charges were started only there, and on another site its levels may differ.", "Aligned by the mean electrostatic potential, HSE06's valence-band top lies 0.81 eV below r²SCAN's, and its conduction-band bottom 0.29 eV above r²SCAN's, whose gap is 3.66 eV with the supercell's settings. Unless it is said below, a deep level stays put while those edges move, so its depth changes by that edge's shift.", "At the level (−2/−3) the hole is localised on a single O (one with 1 Ga and 2 Mg neighbours). Its energy is taken from the orbital that it empties, in the distorted cell with that orbital filled, since r²SCAN would spread it out, and moves with the valence-band top from r²SCAN to HSE06.", "At a charge of −3, its 6 nearest O (at first 1.96 to 2.01 Å away) move about 0.2 Å outwards. At a charge of +3, one O atom nearby moves 1.7 Å, into the empty site, and then has 2 O at 1.43 to 1.52 Å, and 5 atoms have between them formed 3 O–O bonds of 1.43 to 1.52 Å. At a charge of −2 the defect has the localised hole. 77% of its orbital is on one O, with 8% on another O nearby. The first O's bond to Ga, of 1.76 Å, lengthens by 0.11 Å, and its 2 bonds to Mg, of 1.94 Å, lengthen by 0.12 Å.", "At a charge of −2 the defect can capture an electron from the conduction-band bottom, which frees 1.52 eV. The atoms then move, by 1.7 amu^½ Å in mass-weighted distance, and give 1.02 eV to phonons, so the emission peaks at 0.50 eV. Of that relaxation, 0.34 eV is the correction for the cell's size, mostly for the ions' polarisation beyond it. The motion and its forces are only those within the cell. By the forces that set off that motion, the phonons' mean energy is 63 meV, and so the Huang–Rhys factor is 16. That makes the band 0.60 eV wide at half its height in the cold, and 0.65 eV at 300 K. The two states' parabolas cross 0.06 eV up, which is the classical barrier to capture without light. Any error in HSE06's gap passes into these energies. Stiff modes rule the phonons' mean energy, so the Huang–Rhys factor is a lower bound. By these energies so much of what the capture frees goes to phonons that it would hardly give light, so its peak and width are only for information. In our tests in GaN, this method's emission peaks were 0.15 to 0.9 eV too low.", "These further numbers aren't settled. States at a charge of +2, +1, 0 and −1 aren't counted, since this method can't put a further, loosely held hole on the same footing as the trapped first one. If they are counted, then by r²SCAN's own states, at +3, +2, +1, 0, −1, −2 and −3, without the trapped one, (+3/+2) lies 0.23 eV inside the valence band, (+2/+1) lies 0.87 eV above the valence-band top, (+1/0) lies 0.97 eV above the valence-band top, (0/−1) lies 1.61 eV above the valence-band top and (−1/−2) lies 2.14 eV above the valence-band top.", "With the Fermi level at the conduction-band bottom, Mg on Ga's site and a distant vacancy of Mg together cost 1.8 eV less, so there this vacancy may turn into such a pair. By this method a hole also traps itself in the perfect crystal, by 0.57 eV, so no more than the rest of its depth binds it to the defect. Whether a charge more positive than −1 is stable isn't known, since that turns on an energy that this method can't give.", "These numbers aren't settled, and are only for information. The charges that came out stable are +3, −2 and −3. With the Fermi level at the valence-band top, the formation energy came out at 9.32 eV or less at a charge of −1. A bound isn't a run's energy, but that of the next charge with a weakly bound carrier added. Counted from the valence-band top, the runs put the level (+3/−2) at 0.99 eV.", "O₂ is taken as no richer than at 1000 K and 1 bar, and all else is at 0 K. With the Fermi level less than 0.49 eV below the conduction-band bottom its energy is below zero, so it would form until it had pushed the Fermi level back.", "The size correction reaches 2.3 eV, so the energy at a charge of −3 is less sure. Only the nearest neighbours are listed, so longer bonds may be left out. HSE06 often makes so wide a gap too narrow, by a few tenths of an eV or, in the widest, by over 2 eV, so levels may lie further from one edge or both than is given, and one just inside the true gap may be missed. The edges' error also passes into the formation energies of charged states, and of those with a shallow or localised carrier."]}, "run_times": {"this_property": ["Our DFT code, r²SCAN single point (28 atoms, 36 k-points): 18 s on 4 vCPUs (AMD EPYC).", "Our DFT code, HSE06 single point (28 atoms, 32 k-points): 75 s on 16 vCPUs (AMD EPYC).", "Our DFT code, r²SCAN single point with band energies (28 atoms, 64 k-points, bands at 4 k-points): 19 s on 4 vCPUs (Intel Xeon).", "Our DFT code, r²SCAN DFPT Γ-point phonons, permittivity and Born charges with their ground state (28 atoms, 36 k-points, further k-points of its own for the field's response): 76 s on 16 vCPUs (AMD EPYC).", "pydefect, finite-size charge corrections, 67 runs: 2 to 4 s each on 4 vCPUs, summing to 2.6 min.", "Its runs, timed or not, include those on the perfect crystal, and any on an element, but not those behind its hull of competing phases."]}}